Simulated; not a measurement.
{"formula": "VCu3Au4", "space_group": "Pmma", "property": "relaxed structure and formation energy", "method": {"name": "r²SCAN", "program": "our DFT code", "known_error": "On magnetic metals in our tests, it missed measured formation enthalpies by 0.08 eV per atom and volumes by 2% on average. Its competing phases and elements may have used any of our builds. Put on one zero, their energies agreed within 0.13 meV per atom in nine of ten, but about one magnetic run in fifty ended in another state."}, "notes": ["A learned potential took the relaxation's first steps, and DFT finished it. No distortion of lower symmetry was looked for, except any that an order of spins or orbitals brings, so the crystal may be unstable against one.", "The values with spin–orbit coupling rest on a further run, with no atom moved and the spins started along c. All the others leave it out. In our tests on six compounds, our DFT code and VASP differed by 0.01 eV per atom on average in the coupling's effect on the formation energy.", "The hull is built from a list of measured and predicted phases of these elements, in the same method. Most of those were relaxed by a learned potential and then loosely by DFT, which in a few left the potential's cell as it was.", "In our tests the cohesive energies of 22 transition metals missed by 0.4 eV per atom on average, and a compound carries its elements' errors in proportion.", "The states at the Fermi level are averaged over about 0.1 eV.", "A label such as Cu1 counts that element's sites, in the structure's order.", "The formation energy is relative to bcc V, fcc Cu and fcc Au.", "Our list of phases has no other structure of this formula, so none was compared.", "r²SCAN can give a metal moments that are too large, or that the real one lacks, and can choose the wrong order."], "values": {"formation_energy_eV_per_atom": -0.055, "energy_above_hull_meV_per_atom": 39, "cohesive_energy_eV_per_atom": 3.81, "band_gap_eV": 0.0, "states_at_fermi_level_per_eV_per_atom": 0.33, "unenhanced_sommerfeld_coefficient_mJ_per_K2_per_mol_of_atoms": 0.78, "density_g_per_cm3": 14.24, "volume_Å3_per_atom": 15.01, "magnetic_order": "antiferromagnetic", "kind_of_order_is_decided_in_this_method": true, "net_moment_μB_per_formula_unit": 0.0, "formation_energy_with_spin_orbit_eV_per_atom": -0.073, "band_gap_with_spin_orbit_eV": 0.0, "states_at_fermi_level_with_spin_orbit_per_eV_per_atom": 0.34, "dimensions_of_bonding": 3, "is_polar": false, "nearest_neighbours_Å": {"Cu–Au": 2.69, "V–Au": 2.74}, "neighbours": {"V": "8 Au at 2.74 Å and 4 Cu (2 at 2.83 and 2 at 2.85 Å) [cuboctahedron]", "Cu1": "8 Au at 2.72 Å, 2 V at 2.83 Å and 2 Cu at 2.86 Å [cuboctahedron]", "Cu2": "8 Au (2 at 2.69, 4 at 2.75 and 2 at 2.80 Å), 2 Cu at 2.83 Å and 2 V at 2.85 Å [anticuboctahedron]", "Cu3": "8 Au (2 at 2.69, 4 at 2.73 and 2 at 2.76 Å) and 4 Cu (2 at 2.83 and 2 at 2.86 Å) [anticuboctahedron]", "Au1": "6 Cu (2 at 2.72, 2 at 2.73 and 2 at 2.75 Å), 2 V at 2.74 Å and 4 Au (1 at 2.79, 1 at 2.87 and 2 at 2.89 Å) [cuboctahedron]", "Au2": "6 Cu at 2.69 to 2.80 Å, 2 V at 2.74 Å and 4 Au (1 at 2.79, 1 at 2.87 and 2 at 2.89 Å) [anticuboctahedron]"}, "lowest_mixture_of_other_formulas": [{"formula": "CuAu", "space_group": "P4/mmm", "share_of_atoms": 0.375, "formation_energy_eV_per_atom": -0.055, "structure_is_from": "the Materials Project"}, {"formula": "VAu2", "space_group": "Immm", "share_of_atoms": 0.375, "formation_energy_eV_per_atom": -0.168, "structure_is_from": "the Materials Project"}, {"formula": "Cu3Au", "space_group": "Pm-3m", "share_of_atoms": 0.25, "formation_energy_eV_per_atom": -0.041, "structure_is_from": "the Materials Project"}], "energy_above_that_mixture_meV_per_atom": 39}, "structure": {"cell": {"a": 9.068, "b": 5.664, "c": 4.675}, "sites": [["V", "2a", 0, 0, 0], ["Cu", "2b", 0, 0.5, 0], ["Cu", "2e", 0.25, 0, 0.369], ["Cu", "2f", 0.25, 0.5, 0.373], ["Au", "4h", 0, 0.2536, 0.5], ["Au", "4k", 0.25, 0.2537, 0.8819]], "relaxed_in": "r²SCAN", "before_relaxation": {"source": "a calculated one from the Alexandria database", "space_group": "Pmma", "cell": {"a": 9.118, "b": 5.787, "c": 4.685}, "sites": [["V", "2a", 0, 0, 0], ["Cu", "2b", 0, 0.5, 0], ["Cu", "2e", 0.25, 0, 0.3746], ["Cu", "2f", 0.25, 0.5, 0.3815], ["Au", "4h", 0, 0.2514, 0.5], ["Au", "4k", 0.25, 0.2521, 0.8892]]}}, "run_times": {"relaxation_and_ground_state": ["The learned potential PET-OMat, first guess at the structure, which DFT may not use (16 atoms): 9 s on 4 vCPUs (Intel Xeon).", "Our DFT code, r²SCAN single point, 2 runs (16 atoms): 32 s (180 k-points, light settings) and 45 s (36 k-points, spin-polarised) on 4 vCPUs (Intel Xeon).", "Our DFT code, r²SCAN single point, 20 runs (spin-polarised): from 11 s (16 atoms, 180 k-points, light settings) to 3.3 min (32 atoms, 192 k-points) on 16 vCPUs, summing to 22 min.", "Our DFT code, r²SCAN relaxation, 5 runs (spin-polarised, 4 steps): from 34 s (16 atoms, 180 k-points) to 7.0 min (32 atoms, 192 k-points) on 16 vCPUs, summing to 15 min.", "Our DFT code, r²SCAN single point with band energies (32 atoms, 192 k-points, bands at 97 k-points, spin-polarised): 8.5 min on 16 vCPUs (Intel Xeon).", "Our DFT code, r²SCAN single point with density of states (32 atoms, 45 k-points, 360-point k-mesh for the density of states, spin-polarised): 2.7 min on 16 vCPUs (Intel Xeon).", "Our DFT code, r²SCAN+SOC single point with density of states (32 atoms, 45 k-points, 360-point k-mesh for the density of states): 6.2 min on 16 vCPUs (Intel Xeon).", "Together these used 14 vCPU-hours."]}}